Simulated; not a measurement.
{"material": "amorphous La₀.₆Zn₀.₄O₁.₃ on GaN", "family": "amorphous insulators on GaN and silicon carbide", "design": {"channel": "GaN", "host": "La", "guest": "Zn", "share": 0.4, "nitrogen": 0}, "what": "band alignment of amorphous La₀.₆Zn₀.₄O₁.₃ on GaN(0001)", "method": "The line-up is the mean of 10 stacks in r²SCAN, and the insulator's edges are the median of 6 vibrating cells in dielectric-dependent PBE0. All were quenched with the learned potential PET-MAD. The channel's edges are HSE06's, with spin–orbit coupling. The code is our DFT code, but for the channel's lattice and spin–orbit shift and the permittivity, which are VASP's. The interfaces are abrupt, with no interlayer. A stack has a gap if r²SCAN gives it over 0.3 eV at its one k-point. The others are averaged in, and the barriers are unsound if they are the majority. The optical permittivity is from r²SCAN in VASP.", "check_against_measurements": {"summary": "Barriers for holes were compared with 18 photoemission values from three groups, mostly of simple oxides on GaN. A change of insulator within one group's values was 0.63 eV off, against 1.03 eV for predicting no change, but among the metal oxides alone it was hardly better than predicting no change. Barriers for electrons failed the same check (1.6 eV off, no better than no change), and oxynitrides, the interface's own dipole and the other properties are unchecked.", "properties": {"barrier for holes": {"bar": "missed, with an error in a change of 0.63 eV, where 0.5 was allowed and predicting no change gives 1.03", "least_change_taken_as_resolved": "0.65 eV"}}, "failed": {"barrier for electrons": "an error in a change of 1.63 eV, against a bar of 0.50 and 1.60 for predicting no change"}}, "caveats": ["The hybrid's gaps of these glasses can miss those of real films by about 2 eV either way. Silica's is 9.9 eV against a measured 8.9 (Afanas'ev and Stesmans, 2000), and MgO's barriers on GaN are 2.3 eV for holes and 0.1 for electrons, against a measured 1.2 and 2.8 (Supardan and colleagues, 2019)."], "caution": "Some of these results are doubtful; see the notes after them.", "against_photoemission": "This very pair wasn't compared. In the check's La₂O₃ on GaN, the barrier for holes is 0.97 eV below one group's measured value. This design may miss by another amount.", "percent_of_stacks_with_a_gap": 100.0, "channel_gap_ev": 3.154, "values": {"electron_barrier_ev": 0.788, "hole_barrier_ev": 0.605, "insulator_gap_ev": 4.547, "density_g_cm3": 5.912, "optical_permittivity": 4.109}, "standard_errors_of_sampling": {"electron_barrier_ev": 0.074, "hole_barrier_ev": 0.074, "insulator_gap_ev": 0.024, "density_g_cm3": 0.046, "optical_permittivity": 0.033}, "definitions": "The barrier for holes is the channel's valence edge less the insulator's, and that for electrons is the insulator's conduction edge less the channel's. By our own rule, the glass's valence edge passes over one filled level for every 20 anions, which in oxides usually puts it 0.2 to 0.7 eV under the highest, and with nitrogen can put it further. Its conduction edge passes over up to as many empty levels that are spread over fewer than ten atoms.", "notes_on_the_results": {"known_limit": "Against 12 measured cases on GaN and SiC, ten of this method's conduction edges were within about 0.8 eV, as often high as low. MgO's was about 3 eV too low, and that of an oxide of Al and Ti 1.5 eV too high. So a change in the barrier for electrons between insulators was no better than predicting none. "}, "run_times": ["r²SCAN and HSE06 on the channel's crystal in our DFT code (4 atoms): 11 s on 16 vCPUs (Intel Xeon).", "melt, quench and vibrations of the glass with PET-MAD, 6 runs (108 atoms): 960 to 1,277 s each on 4 vCPUs (Intel Xeon).", "r²SCAN relaxation of the glass in our DFT code, 6 runs (108 atoms): 142 to 634 s each on 16 vCPUs (AMD EPYC).", "levels of the glass in our DFT code, once with HSE06 and twice with dielectric-dependent PBE0, 6 runs (108 atoms): 348 to 656 s each on 16 vCPUs (AMD EPYC, Intel Xeon).", "melt and quench of the insulator on the channel with PET-MAD, 10 runs (285 atoms): 551 to 1,093 s each on 16 vCPUs (Intel Xeon).", "r²SCAN relaxation of the stack in our DFT code, 10 runs (375 atoms): 330 to 702 s each on 16 vCPUs (AMD EPYC, Intel Xeon)."]}